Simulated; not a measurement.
{"formula": "La2Zr2O5Se2", "space_group": "I4/mmm", "property": "Seebeck coefficient against doping and temperature", "of": {"carriers": "electrons"}, "method": {"name": "Boltzmann equation at a constant relaxation time, on HSE06's bands with spin–orbit coupling, as our own script fitted them to its levels and r²SCAN's", "program": "The DFT code and BoltzTraP2 26.3.1", "known_error": "In our only tests with gaps over 1 eV in r²SCAN, on three oxides and TiCoSb, whose gaps reach 2.2 eV, it fell short of all 14 measured coefficients, typically by a third. Our checks add no k-points between the lines that a note describes, so a value can occasionally be off by several times what they show, above all where many bands cross near an edge, as in a supercell."}, "notes": ["Each mass is that of one parabolic band with as many electrons and the same conductivity or Seebeck coefficient.", "While one sign of carrier conducts, the coefficient depends on how the relaxation time changes with energy, and not on its length. The second set of values has scattering in proportion to the density of states, which in doped crystals missed measurements by more, nearly always falling short, and sometimes had the wrong sign.", "Doping only moves the Fermi level in the static crystal's bands, which is crude at 10²¹ per cm³. Phonon drag and polarons are left out, and whether the crystal can be so doped or so heated isn't calculated.", "The remaining notes are on the crystal's structure and ground state.", "The gap in r²SCAN is typically 20 to 30% too narrow, by our tests."], "caution": "Some of these results are doubtful; see the notes after them.", "values": {"net_doping_per_cm3": [1e+18, 1e+19, 1e+20, 1e+21], "seebeck_coefficient_microvolt_per_K": {"300 K": [-456, -261, -110, -34], "600 K": [-571, -375, -198, -65], "900 K": [-638, -441, -252, -90]}, "seebeck_coefficient_with_scattering_by_density_of_states_microvolt_per_K": {"300 K": [-421, -224, -40, -31], "600 K": [-499, -302, -120, -54], "900 K": [-563, -366, -182, -70]}, "seebeck_coefficient_by_axis_microvolt_per_K": {"a": {"300 K": [-457, -261, -110, -34], "600 K": [-571, -375, -198, -65], "900 K": [-638, -441, -252, -90]}, "c": {"300 K": [null, null, null, null], "600 K": [null, null, null, null], "900 K": [null, null, null, null]}}, "conductivity_over_relaxation_time_1e18_per_ohm_m_s": {"300 K": [0.058, 0.57, 4.9, 37], "600 K": [0.049, 0.48, 4.5, 37], "900 K": [0.044, 0.43, 4.2, 36]}, "conductivity_over_relaxation_time_by_axis_1e18_per_ohm_m_s": {"a": {"300 K": [0.087, 0.86, 7.4, 56], "600 K": [0.073, 0.72, 6.7, 55], "900 K": [0.065, 0.65, 6.3, 54]}, "c": {"300 K": [null, null, null, null], "600 K": [null, null, null, null], "900 K": [null, null, null, null]}}, "fermi_level_above_the_conduction_band_bottom_eV": {"300 K": [-0.08, -0.01, 0.08, 0.31], "600 K": [-0.21, -0.09, 0.05, 0.3], "900 K": [-0.38, -0.2, 0.0, 0.29]}, "conductivity_mass_in_electron_masses": {"300 K": [0.48, 0.49, 0.57, 0.76], "600 K": [0.58, 0.58, 0.63, 0.76], "900 K": [0.65, 0.65, 0.67, 0.78]}, "seebeck_mass_in_electron_masses": {"300 K": [0.75, 0.75, 0.87, 1.1], "600 K": [0.91, 0.92, 1.0, 1.1], "900 K": [1.0, 1.0, 1.1, 1.1]}, "highest_power_factor_over_relaxation_time_1e10_W_per_m_K2_s": {"300 K": 7.8, "600 K": 22, "900 K": 36}, "doping_at_that_power_factor_per_cm3": {"300 K": 3e+20, "600 K": 3e+20, "900 K": 4e+20}, "seebeck_coefficient_at_that_power_factor_microvolt_per_K": {"300 K": -80, "600 K": -127, "900 K": -149}, "with_a_coefficient_of_at_least_100_microvolt_per_K": {"highest_power_factor_over_relaxation_time_1e10_W_per_m_K2_s": {"300 K": 6.7}, "doping_at_that_power_factor_per_cm3": {"300 K": 1e+20}, "seebeck_coefficient_at_that_power_factor_microvolt_per_K": {"300 K": -100}}, "gap_of_these_bands_eV": 2.59}, "structure": {"cell": {"a": 4.078, "c": 24.887}, "sites": [["La", "4e", 0, 0, 0.3352], ["Zr", "4e", 0, 0, 0.0783], ["O", "2a", 0, 0, 0], ["O", "8g", 0, 0.5, 0.0995], ["Se", "4e", 0, 0, 0.2041]], "relaxed_in": "r²SCAN", "starting_structure": "a calculated one from the Alexandria database"}, "ground_state": {"method": "r²SCAN", "program": "dft", "energy_above_hull_meV_per_atom": 15, "magnetic_order": "none"}, "notes_on_the_results": {"notes": ["The bands are r²SCAN's, corrected by a fit to HSE06's own levels at 36 k-points. Near the edges the fit misses a point that is left out of it by about 8 meV, on average.", "The bands have a gap of 2.59 eV, against a gap of 2.10 eV in r²SCAN with spin–orbit coupling. HSE06 places f bands only roughly, so these results would be unreliable if the narrow f bands of La lay near a band edge, which this calculation doesn't tell.", "The sums count the calculated bands' states within 1.2 eV of the band edges, with BoltzTraP2's limit on the Fermi function's argument (fd._FD_XMAX) set to 60. For the second set, our script finds the mean squared velocity at each energy in bins of 0.005 meV, on up to eight randomly shifted k-meshes.", "BoltzTraP2 interpolated the bands from 113 k-points that symmetry leaves distinct, and misses further points near the edges by about 2 meV. The crystal's lattice planes lie up to 12.4 Å apart, so each k-point near a band edge was put on a line of 12 across the zone, at right angles to those planes. As a check, the sums were repeated with lines of half as many, and with a Fourier series that is smoother from one line to the next, each time with other random shifts. That changes the given tables of Seebeck coefficients and conductivities by 4% or less, with a coefficient's size taken as at least 86 μV/K and at most 500. The values along an axis are null wherever it conducts under 2% as well as the best, since the fit's errors of a few meV can exceed the bands' own dispersion along it.", "The values without an axis are for grains of all orientations side by side. It can conduct under 5% as well along c as it does at best, so the coefficient there is of little use.", "The highest power factor is sought among the dopings of 10¹⁷ to 10²¹ per cm³ that give the coefficient the carriers' own sign, and leave the Fermi level within 0.5 eV of the gap. At 300 K its coefficient is under 100 μV/K in size, so the carriers' own conduction of heat would leave a poor thermoelectric."]}, "run_times": {"this_property": ["r²SCAN+SOC single point with band energies, 3 runs (11 atoms, 49 k-points): from 8 s (bands at 13 k-points) to 21 s (bands at 43 k-points) on 16 vCPUs (Intel Xeon), summing to 42 s.", "r²SCAN+SOC single point with band energies (11 atoms, 49 k-points, bands at 6 k-points): 32 s on 4 vCPUs (Intel Xeon).", "Gaussian-process model of a hybrid's correction to the bands, 3 runs: 1 to 2 s each on 4 vCPUs (AMD EPYC), summing to 5 s.", "HSE06+SOC single point with band energies, 2 runs (11 atoms, 25 k-points, light settings): 1.9 min (bands at 18 k-points) and 3.8 min (bands at 12 k-points) on 16 vCPUs (Intel Xeon).", "r²SCAN+SOC single point with band energies (11 atoms, 49 k-points, bands at 57 k-points): 31 s on 16 vCPUs (Intel Xeon).", "BoltzTraP2, band interpolation and Boltzmann transport, 3 runs (11 atoms, 8 bands): from 6 s (74 irreducible k-points) to 8 s (113 irreducible k-points) on 4 vCPUs (AMD EPYC), summing to 20 s.", "Together these used 1.9 vCPU-hours."]}}